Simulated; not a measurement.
{"formula": "Ta2WTe2Se4", "space_group": "P3m1", "property": "band gap", "method": {"name": "HSE06, without phonons or spin–orbit coupling", "program": "dft", "known_error": "In our tests HSE06 left no gap in two magnets that are measured to have one of about 1 eV or more."}, "notes": ["The calculation keeps the crystal's symmetry, so it could miss a gap that needs orbitals or charges to order, or atoms to pair.", "Spin–orbit coupling, which is left out, can open a gap in a partly filled 4d or 5d shell.", "An atomic sphere holds only a third to three quarters of a 4d or 5d ion's spin.", "The remaining notes are on the crystal's structure and ground state.", "The magnetic orders were compared without spin–orbit coupling, which is strong on Ta, and can change which is lowest.", "r²SCAN+rVV10 can give a metal moments that are too large, or that the real one lacks, and can choose the wrong order."], "caution": "The crystal's structure or ground state is in some doubt; see the notes after the results.", "values": {"band_gap_eV": 0.0, "sizes_of_the_largest_moments_within_atomic_spheres_μB": {"Ta": 0.47}}, "structure": {"cell": {"a": 3.479, "c": 20.732}, "sites": [["Ta", "1a", 0, 0, 0], ["Ta", "1b", "1/3", "2/3", 0.3131], ["W", "1a", 0, 0, 0.6411], ["Te", "1b", "1/3", "2/3", 0.553], ["Te", "1b", "1/3", "2/3", 0.7291], ["Se", "1a", 0, 0, 0.2332], ["Se", "1a", 0, 0, 0.3931], ["Se", "1b", "1/3", "2/3", 0.0799], ["Se", "1b", "1/3", "2/3", 0.9199]], "relaxed_in": "r²SCAN+rVV10", "starting_structure": "a calculated one from the Alexandria database"}, "ground_state": {"method": "r²SCAN+rVV10", "program": "dft", "energy_above_hull_meV_per_atom": 22, "band_gap_eV": 0.0, "band_gap_with_spin_orbit_eV": 0.0, "magnetic_order": "ferromagnetic", "kind_of_order_is_decided_in_this_method": false}, "notes_on_the_results": {"notes": ["Neither spin has a gap at the Fermi level in HSE06.", "The remaining notes are on the crystal's structure and ground state.", "The magnetic order is undecided, since the lowest states are too close to rank with confidence."]}, "run_times": {"this_property": ["HSE06 single point with band energies (9 atoms, 144 k-points, bands at 3 k-points, spin-polarised): 3.0 min on 16 vCPUs (AMD EPYC).", "HSE06 single point with band energies (9 atoms, 144 k-points, bands at 3 k-points, spin-polarised): 1.7 min on 32 vCPUs (AMD EPYC).", "PBEsol+U single point, 6 runs (9 atoms, 25 k-points, spin-polarised): 9 to 17 s each on 4 vCPUs (AMD EPYC), summing to 79 s.", "PBEsol+U search for the lowest filling of the orbitals (9 atoms, 25 k-points, spin-polarised, light settings): 3.7 min on 4 vCPUs (AMD EPYC).", "Together these used 2.1 vCPU-hours."]}}